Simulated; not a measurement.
{"formula": "Pb2Bi2Se5", "space_group": "P-3m1", "property": "dielectric response", "method": {"name": "r²SCAN perturbation theory for the field, and r²SCAN+rVV10 finite displacements for the vibrations, at 0 K", "program": "dft", "known_error": "In our tests of r²SCAN on salts of Pb or Bi, without spin–orbit coupling, the static permittivity was typically 17% from the measured one and up to 68% (12 crystals), and the electronic permittivity was typically 26% too low where it was over 10 (6 crystals)."}, "notes": ["The indices and the reflectance, at normal incidence, hold well below the gap and above the vibrations, and the polarisability is by Clausius and Mossotti's relation. A single permittivity is a mean over directions, and the single index and the reflectance follow from the mean electronic permittivity. The principal indices are listed lowest first, and the birefringence is their spread.", "Tensors have x along a and y in the plane of a and b, and a Born tensor is that of the atom at its site's listed position, with a row for each direction of the field. An element's sites are numbered in the structure's order.", "The listed frequencies are harmonic, at Γ and transverse, with each degenerate set given once. Stability away from Γ wasn't calculated.", "The remaining notes are on the crystal's structure and ground state.", "The ground state's two gaps alone don't show whether spin–orbit coupling has inverted the bands.", "Without spin–orbit coupling, the gap in r²SCAN+rVV10 of a compound of Pb, Bi or Po can be far wider than the real one, as it is in PbTe and Bi₂Te₃.", "With spin–orbit coupling a gap in r²SCAN+rVV10 is usually too narrow, unless the bands are inverted, so it needn't be nearer the real one than the gap without."], "caution": "Some of these results are doubtful; see the notes after them.", "structure": {"cell": {"a": 4.223, "c": 16.877}, "sites": [["Pb", "2d", "1/3", "2/3", 0.1089], ["Bi", "2c", 0, 0, 0.3298], ["Se", "1a", 0, 0, 0], ["Se", "2d", "1/3", "2/3", 0.4186], ["Se", "2d", "1/3", "2/3", 0.7833]], "relaxed_in": "r²SCAN+rVV10", "starting_structure": "a calculated one from the Materials Project"}, "values": {"static_permittivity": 77.0, "electronic_permittivity": 16.4, "ionic_permittivity": 60.6, "refractive_index": 4.05, "principal_refractive_indices": [3.678, 4.227, 4.227], "birefringence": 0.549, "reflectance_below_the_gap": 0.365, "electronic_polarisability_Å3_per_formula_unit": 52.1, "static_permittivity_tensor": [[104, 0, 0], [0, 104, 0], [0, 0, 23.9]], "electronic_permittivity_tensor": [[17.9, 0, 0], [0, 17.9, 0], [0, 0, 13.5]], "born_charges_e": [{"site": "Pb", "mean": 4.41, "tensor": [[4.67, 0, 0], [0, 4.67, 0], [0, 0, 3.89]]}, {"site": "Bi", "mean": 5.47, "tensor": [[6.75, 0, 0], [0, 6.75, 0], [0, 0, 2.91]]}, {"site": "Se1", "mean": -4.43, "tensor": [[-4.71, 0, 0], [0, -4.71, 0], [0, 0, -3.87]]}, {"site": "Se2", "mean": -3.17, "tensor": [[-4.22, 0, 0], [0, -4.22, 0], [0, 0, -1.06]]}, {"site": "Se3", "mean": -4.5, "tensor": [[-4.84, 0, 0], [0, -4.84, 0], [0, 0, -3.8]]}], "infrared_active_frequencies_cm-1": [39, 65, 67, 115, 121, 135, 154, 171], "permittivity_that_each_adds": [1.01, 55.3, 0.0, 0.38, 3.43, 0.43, 0.01, 0.02], "other_optical_frequencies_cm-1": [25, 43, 51, 96, 97, 140, 159, 174], "highest_polar_longitudinal_frequency_cm-1": 172}, "ground_state": {"method": "r²SCAN+rVV10", "program": "dft", "energy_above_hull_meV_per_atom": 3, "magnetic_order": "none"}, "notes_on_the_results": {"notes": ["The least direct gap is only 0.73 eV in r²SCAN+rVV10, whose gaps are usually too narrow, and spin–orbit coupling is left out, so the electronic permittivity and the figures that follow from it may be far off.", "Of the 60.6 that the ions add to the mean permittivity, 55.3 comes from the vibration at 65 cm⁻¹ (kinetic energy 69% Se, 18% Pb and 13% Bi). The lowest vibration that adds 0.1 or more is at 39 cm⁻¹ (46% Pb, 42% Bi and 12% Se), and adds 1.01. The polar vibrations' mean frequency, weighted by what each adds and taken over inverse squares, is 66 cm⁻¹.", "The lowest optical vibration's kinetic energy is 69% Bi, 19% Se and 12% Pb, and the highest one's 67% Se and 33% Bi.", "Spin–orbit coupling more than halves the gap in r²SCAN+rVV10, so these values, which leave it out, may be far off.", "The structure's symmetry forbids piezoelectricity."]}, "run_times": {"this_property": ["r²SCAN+rVV10 finite-difference Γ-point phonons with their ground state (9 atoms, 225 k-points): 2.2 min on 16 vCPUs (Intel Xeon).", "r²SCAN DFPT permittivity and Born charges with their ground state (9 atoms, 225 k-points, 1,152-point k-mesh for the density and further k-points of its own for the field's response): 53 s on 16 vCPUs (AMD EPYC).", "Together these used 49 vCPU-minutes."]}}